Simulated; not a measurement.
{"formula": "Mn3SeS3", "space_group": "I-43m", "property": "magnetocrystalline anisotropy and orbital moments", "method": {"name": "r²SCAN with spin–orbit coupling, by second variation with a local stand-in for r²SCAN's exchange–correlation kernel in the spins' response", "program": "dft", "known_error": "We haven't tested its orbital moments against measurements."}, "notes": ["Orbital moments are means over a site's atoms, within atomic spheres, in second variation, and positive where parallel to the atom's spin.", "The finest k-mesh has 125 points, with 280 empty bands and a smearing of 0.1 eV.", "The remaining notes are on the crystal's structure and ground state.", "Without a U, r²SCAN can turn an insulating sulfide or selenide with moments into a metal, as r²SCAN did GaV₄S₈ in our tests, though most such metals had no gap in HSE06 either.", "r²SCAN can give a metal moments that are too large, or that the real one lacks, and can choose the wrong order.", "r²SCAN's large moments on Mn made several metals' volumes over 5% too large in our tests."], "caution": "The crystal's structure or ground state is in some doubt; see the notes after the results.", "values": {"anisotropy_constant_MJ_per_m3": null, "spin_magnetisation_T": 1.15, "orbital_moments_μB": {"spins along a": {"Mn": 0.004, "Se": 0.015}}}, "structure": {"cell": {"a": 10.188}, "sites": [["Mn", "24g", 0.1252, 0.1252, 0.3731], ["Se", "8c", 0.1274, 0.1274, 0.1274], ["S", "24g", 0.1255, 0.1255, 0.6138]], "relaxed_in": "r²SCAN", "starting_structure": "a calculated one from the Alexandria database"}, "ground_state": {"method": "r²SCAN", "program": "dft", "energy_above_hull_meV_per_atom": 51, "magnetic_order": "ferromagnetic", "kind_of_order_is_decided_in_this_method": false}, "notes_on_the_results": {"notes": ["Spin–orbit coupling is added to the collinear state by second variation. In r²SCAN the spin moments within atomic spheres are Mn 4.04, Se −0.14 μB.", "The crystal and its order are cubic, so to second order in the coupling no direction is favoured. The fourth-order constant that is left isn't calculated. In a metal it is usually some hundredths of a MJ/m³, but can be much more where an atom has a large orbital moment.", "The remaining notes are on the crystal's structure and ground state.", "The magnetic order is undecided, since the lowest states are too close to rank with confidence."]}, "run_times": {"this_property": ["r²SCAN single point with force-theorem magnetic anisotropy (28 atoms, 5×5×5 k-mesh, spin-polarised): 4.5 min on 16 vCPUs (Intel Xeon)."]}}